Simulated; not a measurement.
{"formula": "Sc6Sn2Sb", "space_group": "P-62m", "property": "plasma frequency and Fermi velocity", "method": {"name": "r²SCAN", "program": "The DFT code and BoltzTraP2 26.3.1", "known_error": "In our tests on 28 metals, its plasma frequencies missed the measured ones by 13% in the median and were mostly too high, most of all in the magnets Fe and FeSn, at 1.7 and 2.6 times the measured."}, "notes": ["BoltzTraP2 interpolated the bands from 108 irreducible k-points. The sums over the Fermi surface are at 300 K, without spin–orbit coupling. The plasma frequency is Drude's, unscreened. All electrons are taken to have one mean free path λ, which isn't calculated. Correlations that make electrons heavier are left out.", "These are the figures of the magnetic order that is given, and can change much with that order.", "The remaining notes are on the crystal's structure and ground state.", "r²SCAN can give a metal moments that are too large, or that the real one lacks, and can choose the wrong order."], "caution": "The crystal's structure or ground state is in some doubt; see the notes after the results.", "values": {"plasma_frequency_eV": 1.93, "rms_fermi_velocity_1e5_m_per_s": 2.08, "resistivity_times_mean_free_path_1e-16_ohm_m2": 29.9, "lowest_plasma_frequency_eV": 1.6, "highest_plasma_frequency_eV": 2.46, "resistivity_times_mean_free_path_along_best_axis_1e-16_ohm_m2": 19.1, "resistivity_times_mean_free_path_along_worst_axis_1e-16_ohm_m2": 41.6, "spin_polarisation_of_current_percent": 8}, "structure": {"cell": {"a": 7.717, "c": 4.169}, "sites": [["Sc", "3f", 0.2573, 0, 0], ["Sc", "3g", 0.5911, 0, 0.5], ["Sn", "2c", "1/3", "2/3", 0], ["Sb", "1b", 0, 0, 0.5]], "relaxed_in": "r²SCAN", "starting_structure": "a calculated one from the Alexandria database"}, "ground_state": {"method": "r²SCAN", "program": "dft", "energy_above_hull_meV_per_atom": 58, "magnetic_order": "ferromagnetic", "kind_of_order_is_decided_in_this_method": false}, "notes_on_the_results": {"notes": ["The plasma frequency is 1.60 eV in the ab plane and 2.46 along c, with a root mean square of 1.93.", "The resistivity times λ is 41.6 × 10⁻¹⁶ Ω m² in the ab plane and 19.1 along c, with a harmonic mean of 29.9.", "The mean plasma frequency is 1.42 eV for the majority spin and 1.31 eV for the minority spin, which add in squares. In these sums the two spins have 0.22 and 0.57 states per eV and atom, with root-mean-square velocities of 2.91 and 1.66 × 10⁵ m/s. With one relaxation time, the current's spin polarisation is 8%, in favour of the majority spin.", "The remaining notes are on the crystal's structure and ground state.", "The magnetic order is undecided, since the lowest states are too close to rank with confidence."]}, "run_times": {"this_property": ["r²SCAN single point with band energies, 3 runs (9 atoms, 576 k-points, spin-polarised): from 30 s (bands at 42 k-points) to 62 s (bands at 320 k-points) on 16 vCPUs (AMD EPYC), summing to 2.1 min.", "BoltzTraP2, band interpolation and Boltzmann transport, 2 runs (9 atoms): 3 s (16 bands, 42 irreducible k-points) and 4 s (17 bands, 108 irreducible k-points) on 4 vCPUs (Intel Xeon).", "Together these used 35 vCPU-minutes."]}}